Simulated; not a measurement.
{"formula": "Sr2NiIn2Sn4", "space_group": "I4/mmm", "property": "optical response and colour of a metal", "method": {"name": "r²SCAN", "program": "dft", "known_error": "In our tests on 21 metals, its reflectance near 633 nm missed the measured one by 4 percentage points in the median, but by 19 to 28 in copper, TiN and AuAl₂, and in an earlier test by 38 in VN."}, "notes": ["The spectrum is that of independent particles, without local fields or spin–orbit coupling. The free electrons' damping isn't calculated, but taken as 0.1 eV. The transitions between bands are smeared by 0.1 eV, and their lifetimes, which would smooth peaks and dips, are left out.", "A reflectance is a flat surface's at normal incidence, and the colour is that of its mirror reflection in daylight. They and ε are means over polarisations. The film is free-standing and has that mean ε, and the sunlight is AM1.5G. The sphere is far smaller than the wavelength, and a value for a range is a mean over photon energy.", "The lowest plasmon is taken as the first energy at which ε₁ rises through zero with an ε₂ under 2, or under 5 if that zero is sharp. The strongest peak of energy loss can lie far higher. Over 8 eV ε₁ often grazes zero, so the plasmon can be many eV wide, and another zero could have counted. Its energy hasn't been tested against measurement."], "values": {"unscreened_plasma_energy_of_free_electrons_eV": 4.77, "least_unscreened_plasma_energy_over_polarisations_eV": 3.89, "polarisation_of_plasmon_and_onset": "across c", "lowest_plasmon_eV": 12.04, "interband_onset_eV": null, "reflectance_percent": {"450 nm": 65, "550 nm": 69, "633 nm": 71, "650 nm": 71}, "permittivity_at_633_nm": {"ε1": -15, "ε2": 23}, "interband_ε2": {"0.5 eV": 87, "0.75 eV": 40, "1 eV": 32, "1.25 eV": 38, "1.5 eV": 32, "2 eV": 21, "3 eV": 11, "5 eV": 5.0}, "plasmonic_quality_−ε1/ε2_at_633_nm": 0.69, "colour_CIELAB": {"L*": 86, "a*": 1, "b*": 4, "C*": 4}, "sunlight_absorbed_by_an_opaque_piece_percent": 30, "daylight_through_a_10_nm_film_percent": 21, "width_of_hyperbolic_range_eV": 0.0, "absorption_of_a_small_sphere_in_water_um2_per_um3": {"400 to 700 nm": 15, "700 to 1350 nm": 3.7}, "mean_interband_ε2_from_800_to_2500_nm": 40}, "structure": {"cell": {"a": 6.987, "c": 9.628}, "sites": [["Sr", "4d", 0, 0.5, 0.25], ["Ni", "2a", 0, 0, 0], ["In", "4e", 0, 0, 0.2742], ["Sn", "8h", 0.2656, 0.2656, 0]], "relaxed_in": "r²SCAN", "starting_structure": "a calculated one from the Alexandria database"}, "ground_state": {"method": "r²SCAN", "program": "dft", "energy_above_hull_meV_per_atom": 113, "magnetic_order": "none"}, "notes_on_the_results": {"notes": ["The free electrons' plasma energy is 4.77 eV (5.1 across c and 3.9 along c). The plasmon is given for light polarised across c, where the crystal conducts best. With the transitions between bands, the lowest plasmon lies at 12.04 eV, where that polarisation's ε₁ rises through zero and ε₂, with the free electrons' part, is 0.31.", "For light polarised across c, the ε₂ of the transitions between bands is already over 1 at 0.3 eV, the lowest energy that is looked at, so no onset is given. A clear window, in which it stays under 1 just above the plasmon, is looked for only where the plasmon lies under 5 eV.", "At 633 nm, by axis, ε is −19 + 20i across c and −7.6 + 27i along c. Depending on the polarisation, it reflects 75% across c and 64% along c, a contrast of 11 points.", "The absorption of a small sphere of it in water has no strong, clear peak between 0.5 and 5 eV, but rises to 107 μm² per μm³ by 5 eV. The sphere's plasmon needs ε₁ near −3.5 and a small ε₂.", "From 0.94 eV to 1.53 eV, ε₁ is negative for one polarisation and positive for another. But to count as hyperbolic it has to be larger in size than ε₂ in both, and no such range is 0.05 eV wide. Within that stretch it comes nearest at 1.08 eV, where ε is −21 + 40i across c and 9.1 + 32i along c."]}, "run_times": {"this_property": ["r²SCAN single point with independent-particle optics (9 atoms, 7×7×7 k-mesh, 141 bands, k·p interpolation between the k-points): 2.5 min on 4 vCPUs (Intel Xeon)."]}}